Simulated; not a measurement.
{"formula": "CuSi2P3", "space_group": "Imm2", "property": "relaxed structure and formation energy", "method": {"name": "r²SCAN", "program": "dft", "known_error": "On compounds other than oxides and halides in our tests, it missed measured formation enthalpies by 0.06 eV per atom and volumes by 1.6% on average. Its competing phases and elements may have used any of our builds. Put on one zero, their energies agreed within 0.13 meV per atom in nine of ten, but about one magnetic run in fifty ended in another state."}, "notes": ["A learned potential took the relaxation's first steps, and DFT finished it. No distortion of lower symmetry was looked for, except any that an order of spins or orbitals brings, so the crystal may be unstable against one.", "The hull is built from a list of measured and predicted phases of these elements, in the same method. Most of those were relaxed by a learned potential and then loosely by DFT, which in a few left the potential's cell as it was.", "In our tests the cohesive energies of 22 transition metals missed by 0.4 eV per atom on average, and a compound carries its elements' errors in proportion.", "A label such as P1 counts that element's sites, in the structure's order.", "The formation energy is relative to fcc Cu, diamond Si and black P (measured enthalpies usually start from red P or else from white P, which lies higher)."], "caution": "Some of these results are doubtful; see the notes after them.", "structure": {"cell": {"a": 3.682, "b": 11.032, "c": 5.273}, "sites": [["Cu", "2a", 0, 0, 0], ["Si", "4d", 0, 0.3367, 0.0096], ["P", "2b", 0, 0.5, 0.2522], ["P", "4d", 0, 0.1664, 0.2505]], "relaxed_in": "r²SCAN", "before_relaxation": {"source": "a calculated one from the Alexandria database", "space_group": "Imm2", "cell": {"a": 3.711, "b": 11.1, "c": 5.3}, "sites": [["Cu", "2a", 0, 0, 0], ["Si", "4d", 0, 0.3362, 0.0106], ["P", "2b", 0, 0.5, 0.2524], ["P", "4d", 0, 0.1665, 0.2526]]}}, "values": {"formation_energy_eV_per_atom": -0.27, "energy_above_hull_meV_per_atom": 5, "cohesive_energy_eV_per_atom": 4.17, "band_gap_eV": 0.0, "states_at_fermi_level_per_eV_per_atom": 0.05, "unenhanced_sommerfeld_coefficient_mJ_per_K2_per_mol_of_atoms": 0.12, "density_g_per_cm3": 3.3, "volume_Å3_per_atom": 17.85, "magnetic_order": "none", "dimensions_of_bonding": 3, "is_polar": true, "nearest_neighbours_Å": {"Si–P": 2.21, "Cu–P": 2.26}, "neighbours": {"Cu": "4 P at 2.26 Å [CuP₄ tetrahedron]", "Si": "4 P (1 at 2.21, 1 at 2.27 and 2 at 2.29 Å) [SiP₄ tetrahedron]", "P1": "2 Si at 2.21 Å and 2 Cu at 2.26 Å", "P2": "1 Cu at 2.26 Å and 3 Si (1 at 2.27 and 2 at 2.29 Å)"}, "shortest_distances_of_other_pairs_Å": {"Si–Si": 3.6, "Cu–Si": 3.65, "Cu–Cu": 3.68}, "lowest_mixture_of_other_formulas": [{"formula": "SiP", "space_group": "Cmc2_1", "share_of_atoms": 0.583, "formation_energy_eV_per_atom": -0.182, "structure_is_from": "the Materials Project"}, {"formula": "Cu4SiP8", "space_group": "I4_1/a", "share_of_atoms": 0.339, "formation_energy_eV_per_atom": -0.184, "structure_is_from": "the Materials Project"}, {"formula": "Cu4Si", "space_group": "P2_13", "share_of_atoms": 0.078, "formation_energy_eV_per_atom": -0.081, "structure_is_from": "our own calculations"}], "energy_above_that_mixture_meV_per_atom": -95}, "notes_on_the_results": {"notes": ["The states at the Fermi level are averaged over about 0.1 eV. Its bands overlap so little that this average may be what gives it most of them, so they and the Sommerfeld coefficient are only rough.", "Through its 4 P, Cu shares corners with 2 Cu (Cu–P–Cu 109°) and 10 Si. Through its 4 P, Si shares corners with 5 Cu and 7 Si (Si–P–Si 107 to 110°).", "The crystal lies 5 meV per atom above another structure of this formula, one from Alexandria in space group Cc. That structure has a formation energy of −0.275 eV per atom and 17.8 Å³ per atom, and is listed with 12 atoms in its primitive cell. On its own mesh of k-points, that structure's gap is 0.5 eV in r²SCAN (a full calculation, which looks between those k-points, may find it up to 1 eV narrower, or closed).", "No moments survive from a start with parallel spins.", "It has no gap, as the valence and conduction bands overlap, by at least 0.06 eV.", "Its bands, in r²SCAN, touch or overlap only slightly, and that functional can close a real gap."]}, "run_times": {"relaxation_and_ground_state": ["The learned potential PET-MAD, first guess at the structure, which DFT may not use (6 atoms): 11 s on 4 vCPUs (AMD EPYC).", "r²SCAN single point, 4 runs (6 atoms): from 6 s (96 k-points, spin-polarised) to 14 s (960 k-points) on 4 vCPUs (AMD EPYC), summing to 37 s.", "r²SCAN relaxation (6 atoms, 360 k-points, 5 steps): 14 s on 4 vCPUs (AMD EPYC).", "r²SCAN single point with band energies, 2 runs (6 atoms, 432 k-points): 9 s (bands at 327 k-points) and 18 s (bands at 1,176 k-points) on 16 vCPUs (AMD EPYC).", "r²SCAN single point with band energies, 2 runs (6 atoms, 432 k-points): 9 s (bands at 33 k-points) and 10 s (bands at 8 k-points) on 4 vCPUs (AMD EPYC).", "Together these used 13 vCPU-minutes."]}}